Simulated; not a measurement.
{"formula": "RbLiNd2Se4", "space_group": "Cmcm", "property": "relaxed structure and formation energy", "method": {"name": "r²SCAN+rVV10", "program": "our DFT code"}, "notes": ["A learned potential took the relaxation's first steps, and DFT finished it. No distortion of lower symmetry was looked for, except any that an order of spins or orbitals brings, so the crystal may be unstable against one.", "The hull is built from a list of measured and predicted phases of these elements, in the same method. Most of those were relaxed by a learned potential and then loosely by DFT, which in a few left the potential's cell as it was.", "A label such as Se1 counts that element's sites, in the structure's order.", "Our list of phases has no other structure of this formula, so none was compared.", "Nd is calculated as trivalent, with its 4f electrons held in the core, so their moment and levels are left out. Its PAW file is pslibrary's, regenerated with an added f projector that was set by agreement with VASP.", "Holding 4f in the core leaves false steps in formation energy from one lanthanide to the next. The energy above the hull mostly cancels these steps. A frozen 4f shell overstates the lanthanides' contraction. In our r²SCAN tests against measured cells, insulators' volumes were typically 2% too large with Pr or Nd and 1 to 2% too small with Dy to Tm, against 0.5% too large with Y, La or Lu.", "The gap in r²SCAN+rVV10 is typically 20 to 30% too narrow, by our tests."], "values": {"formation_energy_eV_per_atom": -1.976, "energy_above_hull_meV_per_atom": 0, "band_gap_eV": 1.73, "gap_is_direct": false, "least_direct_gap_eV": 1.82, "density_g_per_cm3": 5.06, "volume_Å3_per_atom": 28.61, "magnetic_order_without_4f_moments": "none", "dimensions_of_bonding": 3, "is_polar": false, "nearest_neighbours_Å": {"Li–Se": 2.5, "Nd–Se": 2.93, "Rb–Se": 3.39}, "neighbours": {"Rb": "8 Se (2 at 3.39, 4 at 3.51 and 2 at 4.02 Å) and 3 Li (2 at 3.90 and 1 at 3.92 Å) [1 more Se at 4.55 Å]", "Li": "4 Se (2 at 2.50 and 2 at 2.51 Å) [LiSe₄ tetrahedron, angles 107 to 118°]", "Nd": "6 Se (1 at 2.93, 3 at 2.94 and 2 at 3.02 Å) [NdSe₆ octahedron, angles 84 to 96°]", "Se1": "4 Nd at 3.02 Å and 2 Rb at 4.02 Å", "Se2": "2 Li at 2.51 Å (118° apart), 2 Nd at 2.93 Å and 2 Rb at 3.39 Å", "Se3": "1 Li at 2.50 Å, 3 Nd at 2.94 Å and 2 Rb at 3.51 Å"}, "shortest_distances_of_other_pairs_Å": {"Li–Nd": 3.56}, "lowest_mixture_of_other_formulas": [{"formula": "RbNdSe2", "space_group": "R-3m", "share_of_atoms": 0.5, "formation_energy_eV_per_atom": -2.024, "structure_is_from": "the Materials Project"}, {"formula": "Nd2Se3", "space_group": "Pnma", "share_of_atoms": 0.312, "formation_energy_eV_per_atom": -2.229, "structure_is_by_analogy": true}, {"formula": "Li2Se", "space_group": "Fm-3m", "share_of_atoms": 0.188, "formation_energy_eV_per_atom": -1.42, "structure_is_from": "the Materials Project"}], "energy_above_that_mixture_meV_per_atom": -1}, "structure": {"cell": {"a": 4.3, "b": 14.354, "c": 14.831}, "sites": [["Rb", "4c", 0, 0.1079, 0.25], ["Li", "4c", 0, 0.8345, 0.25], ["Nd", "8f", 0, 0.3659, 0.0609], ["Se", "4a", 0, 0, 0], ["Se", "4c", 0, 0.4252, 0.25], ["Se", "8f", 0, 0.2636, 0.6105]], "relaxed_in": "r²SCAN+rVV10", "before_relaxation": {"source": "a calculated one from the Alexandria database", "space_group": "Cmcm", "cell": {"a": 4.339, "b": 14.566, "c": 14.971}, "sites": [["Rb", "4c", 0, 0.1072, 0.25], ["Li", "4c", 0, 0.8345, 0.25], ["Nd", "8f", 0, 0.366, 0.0608], ["Se", "4a", 0, 0, 0], ["Se", "4c", 0, 0.4238, 0.25], ["Se", "8f", 0, 0.2619, 0.6091]]}}, "notes_on_the_results": {"notes": ["Through its 4 Se, Li shares edges with 4 Nd, and corners with 2 Li (Li–Se–Li 118°) and 2 Nd. Through its 6 Se, Nd shares edges with 2 Li and 5 Nd, and corners with 1 Li and 3 Nd (Nd–Se–Nd 146 to 180°). That count leaves out Rb.", "The formation energy is relative to bcc Rb, bcc Li, double hcp Nd and trigonal Se.", "The relaxed crystal is itself among the listed phases, one from Alexandria.", "No moments survive from a start with parallel spins.", "The band gap is indirect, from Γ to the zone-boundary point k = (0, 1, 0). The least direct gap lies at a point near k = (0, 1, 0.33). Here k is in the reciprocal axes of the conventional cell."], "on_the_method": {"known_error": "On compounds with a large volume per atom in our tests, it missed measured formation enthalpies by 0.06 eV per atom and volumes by 1.7% on average. Its competing phases and elements may have used any of our builds. Put on one zero, their energies agreed within 0.13 meV per atom in nine of ten, but about one magnetic run in fifty ended in another state."}}, "run_times": {"relaxation_and_ground_state": ["The learned potential PET-OMat, first guess at the structure, which DFT may not use (16 atoms): 6 s on 4 vCPUs (AMD EPYC).", "Our DFT code, r²SCAN+rVV10 single point (16 atoms, 24 k-points, spin-polarised): 30 s on 4 vCPUs (Intel Xeon).", "Our DFT code, r²SCAN+rVV10 single point (16 atoms, 96 k-points): 24 s on 16 vCPUs (Intel Xeon).", "Our DFT code, r²SCAN+rVV10 relaxation (16 atoms, 24 k-points, 5 steps): 16 s on 16 vCPUs (Intel Xeon).", "Our DFT code, r²SCAN+rVV10 single point with band energies, 2 runs (16 atoms, 24 k-points): 13 s (bands at 20 k-points) and 39 s (bands at 60 k-points) on 16 vCPUs (Intel Xeon).", "Together these used 27 vCPU-minutes."]}}